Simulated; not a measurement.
{"formula": "Hf4CoAg", "space_group": "P4/mmm", "property": "relaxed structure and formation energy", "method": {"name": "r²SCAN", "program": "dft", "known_error": "On magnetic metals in our tests, it missed measured formation enthalpies by 0.08 eV per atom and volumes by 2% on average. Its competing phases and elements may have used any of our builds. Put on one zero, their energies agreed within 0.13 meV per atom in nine of ten, but about one magnetic run in fifty ended in another state."}, "notes": ["A learned potential took the relaxation's first steps, and DFT finished it. No distortion of lower symmetry was looked for, except any that an order of spins or orbitals brings, so the crystal may be unstable against one.", "The values with spin–orbit coupling rest on a further run, with no atom moved and the spins started along c. All the others leave it out.", "The hull is built from a list of measured and predicted phases of these elements, in the same method. Most of those were relaxed by a learned potential and then loosely by DFT, which in a few left the potential's cell as it was.", "In our tests the cohesive energies of 22 transition metals missed by 0.4 eV per atom on average, and a compound carries its elements' errors in proportion.", "The states at the Fermi level are averaged over about 0.1 eV.", "A label such as Hf1 counts that element's sites, in the structure's order.", "The formation energy is relative to hcp Hf, ferromagnetic fcc Co (lower in r²SCAN than its usual form) and fcc Ag.", "Our list of phases has no other structure of this formula, so none was compared.", "r²SCAN puts the magnetic metals Cr, Fe and Co too low in energy beside many of their compounds, so one that has been made can seem unstable, most of all where that element is among its competing phases. In our tests, the formation energies of CoSb, Co₂P, Zr₂Co, HfCo₂, FeGe, FeSi and Cr₃Si lay about 0.1 to 0.2 eV per atom above measured ones, but those of Pt's alloys with Cr or Fe (CrPt₃, FePt, FePt₃ and Fe₃Pt) lay about as far below.", "r²SCAN can give a metal moments that are too large, or that the real one lacks, and can choose the wrong order."], "caution": "Some of these results are doubtful; see the notes after them.", "structure": {"cell": {"a": 3.176, "c": 11.377}, "sites": [["Hf", "2g", 0, 0, 0.3241], ["Hf", "2h", 0.5, 0.5, 0.1413], ["Co", "1a", 0, 0, 0], ["Ag", "1d", 0.5, 0.5, 0.5]], "relaxed_in": "r²SCAN", "before_relaxation": {"source": "a calculated one, made by putting other elements into a structure from the Materials Project or the Crystallography Open Database and relaxing it with the learned potential PET-OMat", "space_group": "P4/mmm", "cell": {"a": 3.185, "c": 11.345}, "sites": [["Hf", "2g", 0, 0, 0.3221], ["Hf", "2h", 0.5, 0.5, 0.1396], ["Co", "1a", 0, 0, 0], ["Ag", "1d", 0.5, 0.5, 0.5]]}}, "values": {"formation_energy_eV_per_atom": -0.168, "energy_above_hull_meV_per_atom": 22, "cohesive_energy_eV_per_atom": 5.68, "band_gap_eV": 0.0, "states_at_fermi_level_per_eV_per_atom": 0.54, "unenhanced_sommerfeld_coefficient_mJ_per_K2_per_mol_of_atoms": 1.28, "density_g_per_cm3": 12.74, "volume_Å3_per_atom": 19.13, "magnetic_order": "antiferromagnetic", "kind_of_order_is_decided_in_this_method": false, "net_moment_μB_per_formula_unit": 0.0, "formation_energy_with_spin_orbit_eV_per_atom": -0.171, "band_gap_with_spin_orbit_eV": 0.0, "states_at_fermi_level_with_spin_orbit_per_eV_per_atom": 0.58, "dimensions_of_bonding": 3, "is_polar": false, "nearest_neighbours_Å": {"Hf–Co": 2.76, "Hf–Ag": 3.01}, "neighbours": {"Hf1": "4 Ag at 3.01 Å and 8 Hf (4 at 3.06 and 4 at 3.18 Å) [cuboctahedron]", "Hf2": "4 Co at 2.76 Å and 9 Hf (4 at 3.06, 4 at 3.18 and 1 at 3.22 Å)", "Co": "8 Hf at 2.76 Å and 4 Co at 3.18 Å", "Ag": "8 Hf at 3.01 Å and 4 Ag at 3.18 Å [cuboctahedron]"}, "lowest_mixture_of_other_formulas": [{"formula": "Hf2Ag", "space_group": "I4/mmm", "share_of_atoms": 0.5, "formation_energy_eV_per_atom": -0.105, "structure_is_from": "the Materials Project"}, {"formula": "HfCo", "space_group": "Pm-3m", "share_of_atoms": 0.333, "formation_energy_eV_per_atom": -0.412, "structure_is_from": "the Materials Project"}, {"formula": "Hf", "share_of_atoms": 0.167}], "energy_above_that_mixture_meV_per_atom": 22}, "notes_on_the_results": {"notes": ["The magnetic order is undecided, since the lowest states are too close to rank with confidence."]}, "run_times": {"relaxation_and_ground_state": ["r²SCAN single point, 12 runs: from 11 s (6 atoms, 392 k-points, light settings) to 49 s (6 atoms, 968 k-points, spin-polarised) on 4 vCPUs (AMD EPYC), summing to 4.8 min.", "r²SCAN single point, 6 runs (spin-polarised): from 16 s (12 atoms, 216 k-points, light settings) to 68 s (24 atoms, 144 k-points, light settings) on 16 vCPUs (AMD EPYC), summing to 4.0 min.", "r²SCAN relaxation, 3 runs (spin-polarised): from 15 s (6 atoms, 324 k-points, 5 steps) to 59 s (12 atoms, 484 k-points, 4 steps) on 16 vCPUs (AMD EPYC), summing to 90 s.", "r²SCAN single point with band energies (12 atoms, 484 k-points, bands at 120 k-points, spin-polarised): 50 s on 16 vCPUs (AMD EPYC).", "r²SCAN single point with density of states (12 atoms, 98 k-points, 784-point k-mesh for the density of states, spin-polarised): 22 s on 16 vCPUs (AMD EPYC).", "r²SCAN+SOC single point with density of states (12 atoms, 98 k-points, 784-point k-mesh for the density of states): 91 s on 16 vCPUs (AMD EPYC).", "Together these used 2.5 vCPU-hours."]}}